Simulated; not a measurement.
{"formula": "MgAu2Al3", "space_group": "Pmc2_1", "property": "optical response and colour of a metal", "method": {"name": "r²SCAN", "program": "dft", "known_error": "In our tests on 21 metals, its reflectance near 633 nm missed the measured one by 4 percentage points in the median, but by 19 to 28 in copper, TiN and AuAl₂, and in an earlier test by 38 in VN."}, "notes": ["The spectrum is that of independent particles, without local fields or spin–orbit coupling. The free electrons' damping isn't calculated, but taken as 0.1 eV. The transitions between bands are smeared by 0.1 eV, and their lifetimes, which would smooth peaks and dips, are left out.", "A reflectance is a flat surface's at normal incidence, and the colour is that of its mirror reflection in daylight. They and ε are means over polarisations. The film is free-standing and has that mean ε, and the sunlight is AM1.5G. The sphere is far smaller than the wavelength, and a value for a range is a mean over photon energy.", "r²SCAN puts the filled d bands of Au too high, so any transitions from them begin too low, in a true metal by some tenths of an eV.", "The lowest plasmon is taken as the first energy at which ε₁ rises through zero with an ε₂ under 2, or under 5 if that zero is sharp. The strongest peak of energy loss can lie far higher. Over 8 eV ε₁ often grazes zero, so the plasmon can be many eV wide, and another zero could have counted. Its energy hasn't been tested against measurement."], "values": {"unscreened_plasma_energy_of_free_electrons_eV": 5.77, "least_unscreened_plasma_energy_over_polarisations_eV": 3.25, "polarisation_of_plasmon_and_onset": "along a", "lowest_plasmon_eV": 16.48, "interband_onset_eV": null, "reflectance_percent": {"450 nm": 65, "550 nm": 63, "633 nm": 64, "650 nm": 63}, "permittivity_at_633_nm": {"ε1": -8.6, "ε2": 22}, "interband_ε2": {"0.5 eV": 117, "0.75 eV": 68, "1 eV": 47, "1.25 eV": 30, "1.5 eV": 19, "2 eV": 21, "3 eV": 14, "5 eV": 3.8}, "plasmonic_quality_−ε1/ε2_at_633_nm": 0.39, "colour_CIELAB": {"L*": 84, "a*": 1, "b*": -2, "C*": 2}, "sunlight_absorbed_by_an_opaque_piece_percent": 29, "daylight_through_a_10_nm_film_percent": 20, "width_of_hyperbolic_range_eV": 0.0, "absorption_of_a_small_sphere_in_water_um2_per_um3": {"400 to 700 nm": 12, "700 to 1350 nm": 4.0}, "mean_interband_ε2_from_800_to_2500_nm": 50}, "structure": {"cell": {"a": 3.997, "b": 8.041, "c": 6.483}, "sites": [["Mg", "2a", 0, 0.085, 0], ["Au", "2a", 0, 0.403, 0.2247], ["Au", "2b", 0.5, 0.1079, 0.6977], ["Al", "2a", 0, 0.2974, 0.6043], ["Al", "2b", 0.5, 0.2043, 0.3066], ["Al", "2b", 0.5, 0.4051, 0.9125]], "relaxed_in": "r²SCAN", "starting_structure": "a calculated one from the Alexandria database"}, "ground_state": {"method": "r²SCAN", "program": "dft", "energy_above_hull_meV_per_atom": 96, "magnetic_order": "none"}, "notes_on_the_results": {"notes": ["The free electrons' plasma energy is 5.77 eV (7.0 along a, 3.3 along b and 6.3 along c). The plasmon is given for light polarised along a, where the crystal conducts best. With the transitions between bands, the lowest plasmon lies at 16.48 eV, where that polarisation's ε₁ rises through zero and ε₂, with the free electrons' part, is 0.76.", "For light polarised along a, the ε₂ of the transitions between bands is already over 1 at 0.3 eV, the lowest energy that is looked at, so no onset is given. A clear window, in which it stays under 1 just above the plasmon, is looked for only where the plasmon lies under 5 eV.", "At 633 nm, by axis, ε is −11 + 19i along a, 3.1 + 21i along b and −18 + 25i along c. Depending on the polarisation, it reflects 66% along a, 52% along b and 73% along c, a contrast of 20 points by the unrounded values.", "The absorption of a small sphere of it in water has no strong, clear peak between 0.5 and 5 eV, but rises to 124 μm² per μm³ by 5 eV. The sphere's plasmon needs ε₁ near −3.5 and a small ε₂.", "From 1.75 eV to 2.43 eV, ε₁ is negative for one polarisation and positive for another, and that is the widest of several such stretches. But to count as hyperbolic it has to be larger in size than ε₂ in both, and no such range is 0.05 eV wide. Within that stretch it comes nearest at 2.16 eV, where ε is −9.2 + 16i along a, 4.5 + 22i along b and −16 + 23i along c."]}, "run_times": {"this_property": ["r²SCAN single point with independent-particle optics (12 atoms, 280 k-points, 140-point k-mesh for the optics, 121 bands, k·p interpolation between the k-points): 1.9 min on 4 vCPUs (Intel Xeon)."]}}